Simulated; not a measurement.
{"formula": "Sr2PdPt4Sb3", "space_group": "P-4m2", "property": "orbital make-up of the electronic states", "method": {"name": "r²SCAN, with Löwdin's projections of the states", "program": "our DFT code", "known_error": "In our tests on 61 crystals, our DFT code and VASP agreed within 0.05 eV on a centre and 1 point on a share nine times in ten, but another choice of orbitals often changes a share by 10 to 60% of itself, and typically moves a centre by 0.1 eV, or by 0.3 for an early metal's d and 0.7 for a metal's p."}, "notes": ["Our DFT code projects the states on free atoms' orbitals, made orthogonal by Löwdin's method, and our own script averages over energy, so counts and shares are approximate.", "A shell's centre is the mean energy of the middle 80% of its filled states, over all its element's atoms, and its marks are the means around their 10% and 90% points. Its count includes its share of the bonds, so a formally empty shell has one too.", "Energies are from the Fermi level, and states are counted down to −12 eV, or −17 for Sb 5s and Sb 5p. A shell may have gaps between its marks, so its centre is a mean and needn't be a level. Weight in a distant band can pull a mark far out, and the centre too.", "Densities of states are of both spins, and are converged to about 5%, except beside narrow peaks and in dips. Those at the Fermi level are averaged over about 0.1 eV, so beside a steep edge they take in its tail.", "The rest of the states lies in shells that aren't named, such as most elements' outer s, or in no orbital, as between the atoms. Most metals' empty p shells aren't projected on, so their neighbours' counts and shares take in part of that weight.", "The empty d shell of Sr is projected on for the shares, and not for the counts.", "The d shell of Sr is wide enough to take in part of the neighbours' states, so its weight at the Fermi level can be too high.", "These states are calculated without spin–orbit coupling, which would split Pt 5d and Sb 5p."], "values": {"filled_shells": {"Pd 4d": {"electrons_per_atom": 9.5, "centre_eV": -2.26, "lower_mark_eV": -4.2, "upper_mark_eV": -0.6}, "Pt 5d": {"electrons_per_atom": 9.2, "centre_eV": -3.38, "lower_mark_eV": -5.1, "upper_mark_eV": -1.3}, "Sb 5s": {"electrons_per_atom": 1.7, "centre_eV": -10.15, "lower_mark_eV": -11.2, "upper_mark_eV": -3.7}, "Sb 5p": {"electrons_per_atom": 3.6, "centre_eV": -3.94, "lower_mark_eV": -6.1, "upper_mark_eV": -0.6}}, "states_at_the_fermi_level_per_eV_per_atom": 0.5, "mean_states_per_eV_per_atom_in_ranges_from_the_fermi_level": {"−1.5 to 0 eV": 0.75, "−0.3 to 0 eV": 0.6, "0 to 0.3 eV": 0.45, "0 to 1.5 eV": 0.34}, "shares_at_the_fermi_level_percent": {"Pt 5d": 30, "Sb 5p": 29, "Sr 4d": 14, "Pd 4d": 13, "Sb 5s": 3, "the rest": 11}, "states_at_the_fermi_level_per_eV_per_atom_of_its_element": {"Sr 4d": 0.34, "Pd 4d": 0.66, "Pt 5d": 0.38, "Sb 5s": 0.043, "Sb 5p": 0.48}}, "structure": {"cell": {"a": 4.588, "c": 10.632}, "sites": [["Sr", "2g", 0, 0.5, 0.2425], ["Pd", "1a", 0, 0, 0], ["Pt", "1c", 0.5, 0.5, 0.5], ["Pt", "1d", 0, 0, 0.5], ["Pt", "2g", 0, 0.5, 0.8704], ["Sb", "1b", 0.5, 0.5, 0], ["Sb", "2g", 0, 0.5, 0.629]], "relaxed_in": "r²SCAN", "starting_structure": "a calculated one from the Alexandria database"}, "ground_state": {"method": "r²SCAN", "program": "our DFT code", "energy_above_hull_meV_per_atom": 24, "magnetic_order": "none"}, "notes_on_the_results": {"notes": ["Within 1.5 eV of the Fermi level the density of states, per eV and atom and averaged over about 0.1 eV, is highest (1.08) at the lower end of that range. Within 1.5 eV of the Fermi level it is lowest (0.26) at +1.20 eV."]}, "run_times": {"this_property": ["Our DFT code, r²SCAN single point with density of states, 2 runs (10 atoms, 256 k-points, 1,372-point k-mesh for the density of states): 38 to 42 s each on 16 vCPUs (AMD EPYC).", "Of these, the runs added for the analysis of the shells (methods run: r²SCAN) used 10 vCPU-minutes.", "Of these, the runs added for the analysis of the Fermi level (methods run: r²SCAN) used 11 vCPU-minutes.", "A calculation may also rest on runs that weren't added for it."]}}